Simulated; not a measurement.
{"formula": "ScGaF6", "space_group": "Fm-3m", "property": "phonon spectrum", "method": {"name": "harmonic phonons by finite displacements in r²SCAN", "program": "Our DFT code for the forces and phonopy 4.13 for the interpolation, with our own scripts for the force constants and sums", "known_error": "In our tests of r²SCAN, 11 of 136 crystals with a measured structure had an imaginary mode, and in 7 crystals whose lowest mode was at 20i to 73i cm⁻¹, VASP's lay within 9 cm⁻¹ of it."}, "notes": ["The force constants are from frozen waves at 8 distinct wavevectors, on a superlattice that is at least 22 Å across.", "The LO–TO splitting is from Born charges and ε∞ found by perturbation theory in our DFT code with r²SCAN.", "The optical frequencies at Γ are without the shift of the longitudinal modes.", "The zone's boundary is listed only where a wave doubles the cell.", "The dispersion's lines are in the reciprocal axes of the conventional cell, and run from Γ up to the wave that doubles the primitive cell. A point with * is interpolated, which is least sure for the lowest branches, and can make a real mode imaginary. At ζ = 0 the longitudinal modes have their shift for that direction.", "A negative frequency is an imaginary one.", "The remaining notes are on the crystal's structure and ground state.", "The gap of a halide in r²SCAN is typically 25 to 35% too narrow, by our tests."], "caution": "Some of these results are doubtful; see the notes after them.", "values": {"has_imaginary_modes": true, "most_imaginary_frequency_cm-1": -42, "most_imaginary_at": "Γ", "highest_frequency_cm-1": 694, "optical_frequencies_at_gamma_cm-1": [-42, -42, -42, 163, 163, 163, 216, 216, 216, 273, 273, 273, 363, 363, 363, 458, 458, 541, 541, 541, 679], "highest_longitudinal_frequency_at_gamma_cm-1": 684, "frequencies_at_zone_boundary_cm-1": {"X": [-42, 71, 71, 121, 160, 160, 168, 183, 183, 200, 200, 205, 215, 215, 277, 382, 382, 417, 459, 537, 538, 538, 598, 654], "L": [87, 94, 94, 122, 122, 133, 192, 205, 205, 233, 233, 233, 272, 272, 288, 288, 315, 338, 463, 463, 538, 538, 668, 694]}, "dispersion_cm-1": {"(ζ, 0, 0)": {"ζ = 0": [-42, -42, -42, 0, 0, 0, 163, 163, 163, 216, 216, 273, 273, 273, 297, 363, 363, 365, 458, 458, 541, 541, 679, 684], "ζ = 1/6*": [-42, -26, -26, 21, 21, 64, 163, 164, 164, 216, 216, 270, 270, 273, 300, 351, 365, 365, 458, 463, 541, 541, 677, 684], "ζ = 1/4*": [-42, 27, 27, 31, 31, 94, 164, 165, 165, 215, 215, 267, 267, 274, 303, 336, 367, 367, 458, 469, 541, 541, 673, 684], "ζ = 1/2": [-42, 52, 52, 89, 89, 161, 166, 172, 172, 211, 211, 251, 251, 264, 275, 336, 373, 373, 458, 494, 539, 539, 651, 677], "ζ = 3/4*": [-42, 66, 66, 134, 134, 161, 167, 180, 180, 204, 204, 207, 229, 229, 277, 380, 380, 387, 459, 522, 538, 538, 619, 663], "ζ = 1": [-42, 71, 71, 121, 160, 160, 168, 183, 183, 200, 200, 205, 215, 215, 277, 382, 382, 417, 459, 537, 538, 538, 598, 654]}, "(ζ, ζ, 0)": {"ζ = 0": [-42, -42, -42, 0, 0, 0, 163, 163, 163, 216, 216, 273, 273, 273, 297, 363, 363, 365, 458, 458, 541, 541, 679, 684], "ζ = 1/4*": [15, 35, 44, 52, 87, 106, 158, 167, 174, 215, 231, 261, 267, 268, 304, 333, 344, 370, 462, 464, 539, 540, 672, 687], "ζ = 1/2": [79, 80, 92, 97, 125, 158, 164, 177, 201, 207, 233, 250, 255, 263, 288, 290, 333, 387, 463, 480, 538, 538, 658, 681], "ζ = 3/4*": [51, 108, 109, 125, 131, 141, 176, 181, 182, 201, 211, 227, 233, 234, 264, 352, 366, 408, 463, 508, 537, 537, 632, 663], "ζ = 1": [-42, 71, 71, 121, 160, 160, 168, 183, 183, 200, 200, 205, 215, 215, 277, 382, 382, 417, 459, 537, 538, 538, 598, 654]}, "(ζ, ζ, ζ)": {"ζ = 0": [-42, -42, -42, 0, 0, 0, 163, 163, 163, 216, 216, 273, 273, 273, 297, 363, 363, 365, 458, 458, 541, 541, 679, 684], "ζ = 1/8*": [-28, -20, -20, 48, 48, 62, 160, 166, 166, 219, 219, 270, 270, 270, 299, 356, 356, 362, 460, 460, 540, 540, 676, 687], "ζ = 1/4": [44, 55, 55, 90, 90, 119, 152, 175, 175, 232, 232, 261, 261, 262, 304, 336, 336, 353, 462, 462, 539, 539, 672, 691], "ζ = 3/8*": [74, 83, 83, 115, 115, 141, 166, 191, 191, 245, 245, 247, 253, 253, 310, 310, 311, 343, 462, 462, 538, 538, 669, 693], "ζ = 1/2": [87, 94, 94, 122, 122, 133, 192, 205, 205, 233, 233, 233, 272, 272, 288, 288, 315, 338, 463, 463, 538, 538, 668, 694]}}, "density_of_states": {"bin_width_cm-1": 40, "percent_of_modes": [1, 5, 10, 9, 11, 13, 11, 3, 5, 5, 1, 6, 3, 9, 0, 1, 5, 2], "percent_imaginary": 0.9}, "mean_frequency_cm-1": null, "zero_point_energy_meV_per_atom": null, "vibrational_entropy_J_per_K_mol_atoms": null, "isochoric_heat_capacity_J_per_K_mol_atoms": null}, "structure": {"cell": {"a": 7.789}, "sites": [["Sc", "4a", 0, 0, 0], ["Ga", "4b", 0.5, 0.5, 0.5], ["F", "24e", 0.2582, 0, 0]], "relaxed_in": "r²SCAN", "starting_structure": "a calculated one from the Alexandria database"}, "ground_state": {"method": "r²SCAN", "program": "our DFT code", "energy_above_hull_meV_per_atom": 6, "magnetic_order": "none"}, "notes_on_the_results": {"notes": ["There are imaginary modes at 3 of the 8 wavevectors that were calculated. The lowest calculated mode is 42i cm⁻¹ at Γ. It has 100% of its kinetic energy on F. F moves furthest. So the crystal would distort at 0 K, unless zero-point motion prevents it. Heat can make such a structure stable, which harmonic phonons can't show.", "The sums over the modes don't count as values, since they need every mode to be real. With every imaginary mode, which is 0.9% of all, taken as a real one of the same size, the sums over the zone give a mean frequency of 292 cm⁻¹, a zero-point energy of 54.2 meV per atom, and at 298 K an entropy of 24.3 and a heat capacity of 20.6 J/(K·mol of atoms). The lowest gap in the spectrum runs from 417 to 458 cm⁻¹.", "The remaining notes are on the crystal's structure and ground state.", "The crystal lies 6 meV per atom above another structure of this formula, one from our own calculations in space group R-3."]}, "run_times": {"this_property": ["Our DFT code, r²SCAN single point, 32 runs: from 5 s (8 atoms, 4×4×4 k-mesh) to 37 s (32 atoms, 16 k-points) on 4 vCPUs (AMD EPYC), summing to 12 min.", "Our DFT code, r²SCAN DFPT permittivity and Born charges with their ground state (8 atoms, 4×4×4 k-mesh, further k-points of its own for the field's response): 8 s on 4 vCPUs (AMD EPYC).", "phonopy, phonon spectrum and thermal properties from given force constants (8 atoms): 2 s on 4 vCPUs (AMD EPYC).", "phonopy, phonon density of states from given force constants (8 atoms): 2 s on 4 vCPUs (AMD EPYC).", "phonopy, phonon dispersion from given force constants (8 atoms): 2 s on 4 vCPUs (AMD EPYC).", "Together these used 49 vCPU-minutes."]}}